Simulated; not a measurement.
{"formula": "Be3N2", "space_group": "Ia-3", "property": "dielectric response", "method": {"name": "r²SCAN perturbation theory, at 0 K", "program": "dft", "known_error": "In our tests against measurements, in r²SCAN, electronic permittivities of main-group and closed-shell compounds were typically 4% too high (65 crystals), and static ones under 20 were 4% off (85, mostly measured at room temperature)."}, "notes": ["The indices and the reflectance, at normal incidence, hold well below the gap and above the vibrations, and the polarisability is by Clausius and Mossotti's relation.", "Tensors have x along a and y in the plane of a and b, and a Born tensor is that of the atom at its site's listed position, with a row for each direction of the field. An element's sites are numbered in the structure's order.", "The listed frequencies are harmonic, at Γ and transverse, with each degenerate set given once. Stability away from Γ wasn't calculated.", "The remaining notes are on the crystal's structure and ground state.", "The gap in r²SCAN is typically 20 to 30% too narrow, by our tests."], "structure": {"cell": {"a": 8.114}, "sites": [["Be", "48e", 0.1043, 0.1361, 0.6302], ["N", "8a", 0, 0, 0], ["N", "24d", 0.271, 0, 0.25]], "relaxed_in": "r²SCAN", "starting_structure": "a measured one from the Crystallography Open Database"}, "values": {"static_permittivity": 10.6, "electronic_permittivity": 4.31, "ionic_permittivity": 6.26, "refractive_index": 2.08, "principal_refractive_indices": [2.075, 2.075, 2.075], "birefringence": 0.0, "reflectance_below_the_gap": 0.122, "electronic_polarisability_Å3_per_formula_unit": 4.18, "static_permittivity_tensor": [[10.6, 0, 0], [0, 10.6, 0], [0, 0, 10.6]], "electronic_permittivity_tensor": [[4.31, 0, 0], [0, 4.31, 0], [0, 0, 4.31]], "born_charges_e": [{"site": "Be", "mean": 1.71, "tensor": [[1.64, 0, -0.08], [-0.1, 1.65, 0.12], [-0.07, 0.13, 1.85]]}, {"site": "N1", "mean": -2.6, "tensor": [[-2.6, 0.31, 0.18], [0.18, -2.6, 0.31], [0.31, 0.18, -2.6]]}, {"site": "N2", "mean": -2.56, "tensor": [[-2.5, 0, 0], [0, -2.53, -0.2], [0, -0.31, -2.65]]}], "infrared_active_frequencies_cm-1": [399, 418, 424, 503, 577, 582, 602, 615, 663, 674, 699, 735, 770, 785, 822, 955], "permittivity_that_each_adds": [0.02, 0.13, 0.22, 0.03, 0.4, 0.19, 0.02, 0.02, 0.7, 0.04, 3.75, 0.62, 0.08, 0.03, 0.03, 0.0], "other_optical_frequencies_cm-1": [405, 408, 412, 422, 426, 437, 447, 464, 499, 504, 526, 528, 583, 602, 625, 626, 662, 667, 688, 717, 735, 737, 744, 750, 754, 764, 874, 915, 980, 997, 1000, 1006], "highest_polar_longitudinal_frequency_cm-1": 1070}, "ground_state": {"method": "r²SCAN", "program": "dft", "energy_above_hull_meV_per_atom": 0, "magnetic_order": "none"}, "notes_on_the_results": {"notes": ["Of the 6.26 that the ions add to the mean permittivity, 3.75 comes from the vibration at 699 cm⁻¹ (kinetic energy 60% Be and 40% N), 0.70 from that at 663 cm⁻¹ (63% N and 37% Be) and 0.62 from that at 735 cm⁻¹ (54% N and 46% Be). The lowest vibration that adds 0.1 or more is at 418 cm⁻¹ (75% Be and 25% N), and adds 0.13. The polar vibrations' mean frequency, weighted by what each adds and taken over inverse squares, is 653 cm⁻¹.", "The lowest optical vibration's kinetic energy is 53% N and 47% Be, and the highest one's 67% Be and 33% N.", "The structure's symmetry forbids piezoelectricity."]}, "run_times": {"this_property": ["r²SCAN DFPT Γ-point phonons, permittivity and Born charges with their ground state (40 atoms, 32 k-points, further k-points of its own for the field's response): 30 s on 16 vCPUs (AMD EPYC)."]}}